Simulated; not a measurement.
{"formula": "Na2PbPaCl8", "space_group": "P2/m", "property": "refractive index and optical absorption", "method": {"name": "r²SCAN+rVV10 by independent particles, moved to HSE06's gap, without excitons, local fields, phonons or spin–orbit coupling", "program": "dft", "known_error": "We have no test on magnets, and in our tests on 54 other crystals with direct gaps over 1.2 eV, it missed the refractive index measured below the gap by 3% on average."}, "notes": ["Spin–orbit coupling, which is left out, splits a partly filled f shell, and may change the gap and this spectrum markedly.", "The onsets share the error of HSE06's gap. We have no test on such magnets, and in our tests on four magnetic dioxides of actinides HSE06 missed the measured gap by 0.3 eV on average.", "Coordinates of k are in the reciprocal axes of the conventional cell.", "The remaining notes are on the crystal's structure and ground state.", "Few compounds of Pa have been made, so a missing competing phase is likelier than usual.", "A partly filled 5f shell has several states in r²SCAN, and a calculation can end in one that is up to 0.1 eV per atom above the lowest, with another gap and another ranking of the magnetic orders.", "r²SCAN puts the filled 5f levels of protactinium too high and the empty ones too low, so the real gap may be much wider than r²SCAN's, as it was by 1.5 to 2 eV in our tests of three dioxides.", "With spin–orbit coupling a gap in r²SCAN+rVV10 is usually too narrow, so it needn't be nearer the real one than the gap without.", "r²SCAN+rVV10 can choose the wrong magnetic order, or give one to a crystal that really has none."], "caution": "Some of these results are doubtful; see the notes after them.", "structure": {"cell": {"a": 6.245, "b": 8.547, "c": 6.487, "beta": 91.71}, "sites": [["Na", "2i", 0, 0.2394, 0], ["Pb", "1g", 0.5, 0, 0.5], ["Pa", "1h", 0.5, 0.5, 0.5], ["Cl", "2m", 0.2341, 0, 0.1522], ["Cl", "2n", 0.2437, 0.5, 0.1683], ["Cl", "4o", 0.2625, 0.2731, 0.6566]], "relaxed_in": "r²SCAN+rVV10", "starting_structure": "a calculated one from the Alexandria database"}, "values": {"refractive_index_at_long_wavelengths": 1.72, "electronic_permittivity": 2.95, "refractive_index_at_589_nm": 1.74, "refractive_index_at_589_nm_by_polarisation": {"at 37° from a": 1.7, "along b": 1.76, "at 39° from c": 1.78}, "birefringence_at_long_wavelengths": 0.072, "birefringence_at_589_nm": 0.079, "abbe_number": 40, "onset_of_direct_absorption_at_1_per_μm_eV": 4.68, "onset_above_band_gap_eV": 1.3, "onset_of_direct_absorption_at_10_per_μm_eV": 6.33, "direct_absorption_at_589_nm_per_μm": 0, "efficiency_of_an_ideal_solar_cell_0.5_μm_thick_by_direct_absorption_percent": 0.1}, "ground_state": {"method": "r²SCAN+rVV10", "program": "dft", "energy_above_hull_meV_per_atom": 52, "magnetic_order": "ferromagnetic", "kind_of_order_is_decided_in_this_method": false}, "notes_on_the_results": {"notes": ["Every transition is moved up by 2.08 eV, which makes the least direct gap 3.39 eV, as in HSE06. That is also its band gap, to within 0.02 eV.", "The transition across r²SCAN+rVV10's least direct gap, at the zone-boundary point k = (0, 0.5, 0.5), is forbidden or nearly so: its Kane energy 2|p|²/m is under 0.01 eV. The first transition at that point whose mean Kane energy is 1 eV or more lies 2.89 eV higher.", "Direct absorption that is under 1 per μm, but can still matter in a thick piece, begins at the least direct gap of 3.39 eV.", "Some polarisation reaches 1 per μm at 4.59 eV, and at 4.89 eV all of them do, a spread of 0.30 eV. The first polarisation lies at 41° from c and the last at 29° from a, 79° apart.", "Up to 10 eV, the mean ε₂, smoothed by 0.1 eV, has peaks of 0.25 at 5.1 eV, 3.8 at 7.5 eV and 5.5 at 8.6 eV.", "The shift exceeds the gap that it corrects, so the strength of the absorption near the edge is uncertain. Where that absorption is strong, the index is uncertain too, even at long wavelengths. In a magnet one shift for all transitions is crude, and those within an ion's own shell, which colour many such crystals, are missing. With Pb and Pa, spin–orbit coupling could lower the edge by anything from almost nothing to about 1.2 eV, and no value from this spectrum is corrected for that. If p, d or f levels of Pb and Pa form a band edge, spin–orbit coupling mixes them, which can brighten a weak or forbidden transition, though not one that parity forbids, and can shrink the spread between polarisations. r²SCAN+rVV10 misplaces the f levels of Pa, so the transitions from or to them are unreliable.", "The remaining notes are on the crystal's structure and ground state.", "The ground state's moments on protactinium are the spins alone, without the orbital moments that spin–orbit coupling brings. The real moments on protactinium, and their order, may be quite different, or they may vanish.", "The magnetic order is undecided, since the lowest states are too close to rank with confidence."]}, "run_times": {"this_property": ["HSE06 single point with band energies, 2 runs (12 atoms, 24 k-points, bands at 6 k-points, spin-polarised): 4.5 to 6.9 min each on 16 vCPUs (Intel Xeon).", "PBEsol+U single point, 2 runs (12 atoms, 8 k-points, spin-polarised): 14 to 17 s each on 4 vCPUs (Intel Xeon).", "PBEsol+U search for the lowest filling of the orbitals (12 atoms, 8 k-points, spin-polarised, light settings): 44 s on 4 vCPUs (Intel Xeon).", "r²SCAN+rVV10 single point with independent-particle optics, 2 runs (12 atoms, 108 k-points, spin-polarised): 44 s (1 k-point for the optics, 32 empty bands) and 3.7 min (74 empty bands, k·p interpolation between the k-points) on 16 vCPUs.", "Together these used 4.3 vCPU-hours."]}}